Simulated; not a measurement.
{"formula": "BaRh3Ge2", "space_group": "P6/mmm", "property": "Raman spectrum", "method": {"name": "harmonic modes at Γ, from force constants by perturbation theory in r²SCAN", "program": "The DFT code, with our own scripts for the modes and their symmetries", "known_error": "In our tests on 8 metals, half of 23 measured Raman lines were met within 2.1%, but three were 13 to 15% off."}, "notes": ["The lines' areas aren't calculated.", "The k-points can move a metal's low modes far: in our tests a denser mesh raised one by half in one metal, and made a large imaginary one real in another."], "caution": "Some of these results are doubtful; see the notes after them.", "structure": {"cell": {"a": 5.876, "c": 3.671}, "sites": [["Ba", "1a", 0, 0, 0], ["Rh", "3g", 0.5, 0, 0.5], ["Ge", "2c", "1/3", "2/3", 0]], "relaxed_in": "r²SCAN", "starting_structure": "a calculated one from the Alexandria database"}, "values": {"lines_allowed_by_symmetry": 1, "strongest_line_cm-1": 196, "strongest_line_percent_of_area": null, "strongest_line_efficiency_1e-9_per_cm_per_sr": null, "total_efficiency_1e-9_per_cm_per_sr": null, "lines": [{"frequency_cm-1": 196, "symmetry": "E2g", "kinetic_energy_and_motion": "Ge 100%"}], "optical_modes_by_where_symmetry_allows_them": {"Raman": "E2g", "infrared": "2A2u + 3E1u", "neither Raman nor infrared": "B1g + B1u + B2u + E2u"}}, "ground_state": {"method": "r²SCAN", "program": "dft", "energy_above_hull_meV_per_atom": 6, "magnetic_order": "none"}, "notes_on_the_results": {"notes": ["In r²SCAN the crystal has no gap, so any laser would be in resonance.", "Its harmonic spectrum, by frozen waves, has a mode of 68i cm⁻¹ at A, so the crystal may distort at 0 K, and all of this is for the undistorted structure.", "The remaining notes are on the crystal's structure and ground state.", "The crystal lies 6 meV per atom above another structure of this formula, one from our own calculations in space group Imma."]}, "run_times": {"this_property": ["r²SCAN DFPT Γ-point phonons with their ground state (6 atoms, 1,134 k-points): 3.7 min on 16 vCPUs (AMD EPYC)."]}}